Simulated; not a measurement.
{"formula": "SrHI", "space_group": "P4/nmm", "property": "quasiparticle band gap", "method": {"name": "G₀W₀ from r²SCAN, without phonons or spin–orbit coupling, but for the values that name the coupling", "program": "dft", "known_error": "In our tests on 16 semiconductors with heavy atoms, none an oxide, G₀W₀ from r²SCAN missed the measured band gap by 0.2 eV on average without spin–orbit coupling, and by 0.13 with it."}, "notes": ["For the gap with spin–orbit coupling, each band edge is moved as the coupling moves it in r²SCAN.", "Excitons absorb light below this gap: in our calculations on halides by 0.1 eV in a network with a narrow gap, as in PbI₂, and by 0.5 to 2.3 eV where the gap is wide or the complexes are separate, as in NaCl, LiF and Cs₂TiBr₆.", "The DFT code gives the quasiparticle levels, and our own scripts extrapolate them in plane waves and k-points and interpolate them onto a denser mesh of k-points."], "values": {"band_gap_eV": 5.23, "gap_type": "indirect", "valence_top_at": "Z", "conduction_bottom_at": "M", "least_direct_gap_eV": 5.41, "least_direct_gap_at": "Z", "numerical_error_eV": 0.06, "quasiparticle_weight_at_valence_top": 0.8, "quasiparticle_weight_at_conduction_bottom": 0.83, "gap_between_the_same_states_in_r²SCAN_eV": 3.71, "gap_between_the_same_states_with_bare_exchange_eV": 10.2, "band_gap_with_spin_orbit_eV": 5.09, "least_direct_gap_with_spin_orbit_eV": 5.27}, "structure": {"origin_choice": 2, "cell": {"a": 4.303, "c": 8.381}, "sites": [["Sr", "2c", 0.25, 0.25, 0.1551], ["H", "2a", 0.75, 0.25, 0], ["I", "2c", 0.25, 0.25, 0.6678]], "relaxed_in": "r²SCAN+rVV10", "starting_structure": "a calculated one from the Materials Project"}, "ground_state": {"method": "r²SCAN+rVV10", "program": "dft", "energy_above_hull_meV_per_atom": 0, "band_gap_eV": 3.65, "band_gap_with_spin_orbit_eV": 3.51, "magnetic_order": "none"}, "notes_on_the_results": {"notes": ["G₀W₀ starts from r²SCAN without rVV10, whose gap on this structure is 3.71 eV.", "On 64 k-points, with the screening and the empty bands cut off at 100 eV, G₀W₀'s gap is an unconverged 5.01 eV. Extrapolating the mesh, from 32 and 64 points, changes that by +0.01 eV. Extrapolating the basis, by runs with harder PAW files and cutoffs of up to 260 eV on a coarser mesh, and by a remainder that is fitted to higher cutoffs in small cells, changes it by +0.21 eV. The numerical error is about ±0.06 eV, mostly from the basis."]}, "run_times": {"this_property": ["G₀W₀@r²SCAN quasiparticle energies with their ground state, 6 runs (6 atoms): from 7 s (4 k-points, 380 bands, 100 eV screening cutoff) to 35 s (4 k-points, 1,505 bands, 260 eV screening cutoff) on 4 vCPUs, summing to 1.9 min.", "r²SCAN+rVV10 single point with band energies (6 atoms, 64 k-points, bands at 8 k-points): 5 s on 4 vCPUs (AMD EPYC).", "r²SCAN single point, 2 runs (6 atoms): 5 s (216 k-points) and 7 s (64 k-points) on 4 vCPUs (AMD EPYC).", "r²SCAN single point with band energies, 2 runs (6 atoms, 64 k-points): 6 s (bands at 19 k-points) and 7 s (bands at 64 k-points) on 4 vCPUs (AMD EPYC).", "r²SCAN+SOC single point with band energies (6 atoms, 64 k-points, with a search for the band edges over many further k-points): 5 s on 16 vCPUs (AMD EPYC).", "Together these used 11 vCPU-minutes."]}}